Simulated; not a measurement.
{"formula": "Au2PtAl", "space_group": "P4mm", "property": "Mössbauer parameters", "of": {"nucleus": "197Au"}, "method": {"name": "r²SCAN", "program": "dft", "known_error": "Those of linear gold(I) were 11 to 38% too small, and those of square-planar gold(III) up to 1.9 mm/s off, most of all where the measured one is near zero."}, "notes": ["Spin–orbit coupling is left out, which can move the gradients at and beside Au and Pt. In our tests it moved some heavy elements' by next to nothing, and Bi's in Bi₂Se₃ by over half."], "caution": "Some of these results are doubtful; see the notes after them.", "values": {"sites": {"Au1": {"isomer_shift_mm_per_s": null, "quadrupole_splitting_mm_per_s": 0.34, "Vzz_1e21_V_per_m2": 3.21, "asymmetry": 0, "Vzz_axis": "along c"}, "Au2": {"isomer_shift_mm_per_s": null, "quadrupole_splitting_mm_per_s": 0.13, "Vzz_1e21_V_per_m2": 1.24, "asymmetry": 0, "Vzz_axis": "along c"}}}, "structure": {"cell": {"a": 2.94, "c": 7.42}, "sites": [["Au", "1a", 0, 0, 0], ["Au", "1b", 0.5, 0.5, 0.2839], ["Pt", "1a", 0, 0, 0.5637], ["Al", "1b", 0.5, 0.5, 0.7628]], "relaxed_in": "r²SCAN", "starting_structure": "a calculated one from the Alexandria database"}, "ground_state": {"method": "r²SCAN", "program": "dft", "energy_above_hull_meV_per_atom": 114, "magnetic_order": "none"}, "notes_on_the_results": {"notes": ["The parameters are for atoms at rest. Velocities are for the γ ray of 77.3 keV. The splitting has the sign of eQVzz, for the ground level's tabulated quadrupole moment Q of +547 mb (Stone, IAEA, INDC(NDS)-0833, 2021). A site's number counts its element's sites in the structure's order.", "At Au1 the isomer shift comes out as +1.57 mm/s.", "At Au2 the isomer shift comes out as −0.76 mm/s.", "At Au2, a coarser mesh of k-points changes the quadrupole splitting by 0.01 mm/s.", "By Löwdin's projections in the DFT code, Au1's d orbitals hold 9.66 electrons, and dxy + dx²−y² − (dxz + dyz)/2 − dz² is 0.00, with z along the axis of Vzz; Au2's d orbitals hold 9.77 electrons, and dxy + dx²−y² − (dxz + dyz)/2 − dz² is +0.02, with z along the axis of Vzz. These counts move charge from anions to cations, so they compare only between sites with like neighbours, and to about 0.03 electron. A positive imbalance makes Vzz more positive, but uneven p orbitals, which aren't counted, often outweigh it.", "The isomer shift is against a source in Pt, from the density at the nucleus by a straight line that is fitted to the measured shifts of 12 sites. It misses those by nearly a fifth of their range, so the shift isn't given as a value.", "The remaining notes are on the crystal's structure and ground state.", "The crystal's relaxation began in space group Pmm2 with 4 atoms in the primitive cell, and ended within 0.03 Å of the higher symmetry of space group P4mm."]}, "run_times": {"this_property": ["r²SCAN single point with electric field gradients (4 atoms, 15,680 k-points): 80 s on 4 vCPUs (Intel Xeon).", "r²SCAN single point with electric field gradients on a coarser k-mesh as a check (4 atoms, 6,174 k-points): 92 s on 4 vCPUs (Intel Xeon).", "r²SCAN single point (4 atoms, 3,072 k-points): 53 s on 4 vCPUs (Intel Xeon).", "Together these used 15 vCPU-minutes."]}}